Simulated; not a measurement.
{"material": "Fm-3m LuS(100) on P6₂22 NbSi₂(10-11)", "family": "joints between two conductors", "design": {"substrate": "NbSi2", "film": "LuS", "fit": 1}, "method": "One abrupt interface between two stoichiometric slabs in vacuum, at 0 K, with the film strained to the substrate. Indices are on the axes of each space group's standard setting. Each crystal was relaxed beforehand in r²SCAN+rVV10 in VASP. The learned potential PET-MAD ranked its faces and endings, and with D3 chose the arrangement, and but for magnetic metals and some other magnets set the film's thinning and inner displacements and each slab's far face, which DFT holds as they are. r²SCAN+rVV10 in our DFT code (PAW, 480 eV, dipole correction) relaxed up to 6 Å on each side of the interface, and the same atoms of each slab alone, for up to three pairs of endings. The values are those of the pair with the highest work of separation less the cost of its two cuts, which is the potential's less what the bare slabs gain in DFT.", "check_against_measurements": {"summary": "The works were compared with published values for 30 pairs. The 6 pairs of solid elements, whose values rest on estimated surface energies, were 0.27 J/m² off (root mean square), but the 24 of a metal on a carbide, nitride or boride, mostly measured as liquid drops and then raised by 28% (the median by which the solid metals' calculated surface energies exceed their liquids' measured surface tensions), were 1.3 J/m² too high on average, and their differences hardly beat predicting none (1.15 against 1.26 J/m²). The work functions of 41 faces, nearly all of elements, were 0.31 eV off, and 0.11 eV too low on average. Works between other compounds, and the distance, are unchecked. About a fifth of the library was added after this comparison: most of its magnets, ordered alloys and semimetals, every crystal of over 24 atoms, and those with Pr, Nd or a noble gas.", "properties": {"work of separation": {"bar": "missed, with an error in a change of 1.18 J/m², against a bar of 0.45 and 1.44 for predicting no change", "least_change_taken_as_resolved": "1.45 J/m²"}, "contact potential": {"bar": "missed, with an error in a change of 0.41 eV, against a bar of 0.30 and 0.82 for predicting no change", "least_change_taken_as_resolved": "0.45 eV"}}}, "known_limit": "Where our DFT code holds a lanthanide's 4f shell in the core, it uses pslibrary's PAW files with an added f projector. That projector was set by agreement with VASP, so a repeat in VASP isn't wholly independent.", "warnings": ["The 4f electrons of Lu are held in the core, as for a trivalent atom, by pslibrary's PAW files with an added f projector that was set by agreement with VASP.", "Nothing tests how far the two crystals would react in time, or whether this interface could be grown. Other faces, endings or oxygen contents can give very different values."], "caution": "Some of these results are doubtful; see the notes after them.", "substrate": {"formula": "NbSi2", "space_group": "P6_222", "lattice_lengths_A": [4.785, 4.785, 6.576], "face": "(10-11)", "cells_in_the_ending": 1, "outer_planes_before_relaxing": "Si₂, Si at 0.7 Å, NbSi at 1.2 Å, Nb at 1.8 Å", "on_the_relaxed_bare_face": "each element's outermost atom lies at a depth of 0.0 Å for Si and 1.3 Å for Nb", "bare_work_function_eV": 5.08}, "film": {"formula": "LuS", "space_group": "Fm-3m", "lattice_lengths_A": [5.339, 5.339, 5.339], "face": "(100)", "cells_in_the_ending": 1, "outer_planes_before_relaxing": "LuS, LuS at 2.7 Å", "on_the_relaxed_bare_face": "each element's outermost atom lies at a depth of 0.0 Å for S and 0.4 Å for Lu", "note": "The lattice lengths are the unstrained crystal's, and the bare levels the strained film's.", "bare_work_function_eV": 2.43}, "fit": "8 cells of LuS(100) on 3 of NbSi₂(10-11), with [010] along [1-10-1], in 111.6 Å² and 188 atoms; the film is strained by +2.9% and −5.0% in the plane and +0.4% along its normal", "values": {"work_of_separation_J_per_m2": 1.94, "shortest_distance_across_A": 2.74, "contact_potential_eV": -2.65}, "standard_errors": {"work_of_separation_J_per_m2": 0.13, "contact_potential_eV": 0.17, "shortest_distance_across_A": 0.05}, "definitions": {"work_of_separation_J_per_m2": "The energy to part the interface into two relaxed slabs, with the film still strained.", "shortest_distance_across_A": "The shortest distance between an atom of the substrate and one of the film.", "contact_potential_eV": "The film's work function less the substrate's, on the bare faces that join.", "standard_errors": "Rough allowances for tied endings, a field in a slab, charge in r²SCAN's bands or a semimetal's gap on the k-mesh. They aren't statistical, and leave out the method's own error."}, "search": ["the learned potential PET-MAD, with D3's dispersion, relaxed 30 placings of 3 pairs of endings, and has a work of separation of 1.99 J/m² for this one", "NbSi₂ ends, before relaxing and in one cell of its face, in Si₂, Si at 0.7 Å, NbSi at 1.2 Å, Nb at 1.8 Å", "LuS ends, before relaxing and in one cell of its face, in LuS, LuS at 2.7 Å"], "other_endings": ["in the same DFT with NbSi₂ ending in Si, NbSi at 0.5 Å, Nb at 1.1 Å, NbSi at 1.7 Å, which ranks 0.11 J/m² behind: contact potential −2.13 eV and work of separation 1.83 J/m², with a bare work function of 4.57 eV for NbSi₂ and Lu–Si nearest across (its joined cell's furthest atom, of Lu, moved 1.00 Å)", "in the same DFT with NbSi₂ ending in Si, Si at 0.7 Å, NbSi at 1.2 Å, Nb at 1.8 Å (the cut goes through a plane of Si₂, and leaves it partly filled, with Si), which ranks 0.13 J/m² behind: contact potential −2.31 eV and work of separation 1.67 J/m², with a bare work function of 4.74 eV for NbSi₂ and S–Si nearest across (its joined cell's furthest atom, of Lu, moved 1.76 Å; less sure, for a rearranged joined cell and the start of a reaction or of mixing)", "another pair of endings ties with the first, in this ranking or in the potential's alone, so its values could have come first"], "bonding": "shortest distance across 2.74 Å (Lu–Si, the film's atom first); contacts within 1.17 times their covalent radii and 0.7 Å of both atoms' shortest: Lu–Si 17.0 per nm² at 2.74–3.38 Å, Lu–Nb 3.6 per nm² at 3.24–3.59 Å", "structure": {"cell_A": [[-7.177, -7.772, 0.0], [7.177, -7.772, 0.0], [0.0, 0.0, 40.32]], "symbols": "Si Si Nb Nb Nb Si Si Si Si Si Si Nb Nb Nb Si Si Si Si Si Si Nb Nb Nb Si Si Si Si Si Si Nb Nb Nb Si Si Si Si Si Si Nb Nb Nb Si Si Si Si Si Si Nb Nb Nb Si Si Si Si Si Si Nb Nb Nb Si Si Si Si Si Si Nb Nb Nb Si Si Si Si Si Si Nb Nb Nb Si Si Si Si Si Si Nb Nb Nb Si Si Si Si Si Si Nb Nb Nb Si Si Si Si Si Si Nb Nb Nb Si Si Si Si Lu S Lu S Lu S Lu S Lu S Lu S Lu S Lu S Lu S Lu S Lu S Lu S Lu S Lu S Lu S Lu S Lu S Lu S Lu S Lu S Lu S Lu S Lu S Lu S Lu S Lu S Lu S Lu S Lu S Lu S Lu S Lu S Lu S Lu S Lu S Lu S Lu S Lu S Lu S Lu S", "substrate_atoms": 108, "positions_from_the_learned_potential_A": [[-2.38, -5.51, 6.77], [-1.12, -2.52, 7.29], [1.18, -7.74, 7.33], [0.01, -4.8, 7.84], [3.61, -9.58, 8.42], [-1.23, -7.03, 8.24], [-2.38, -4.09, 8.81], [1.26, -6.3, 9.54], [6.04, -8.86, 9.59], [0.01, -3.29, 10.17], [3.53, -8.12, 10.67], [-1.19, -5.51, 10.7], [4.78, -10.33, 11.3], [1.19, -7.37, 11.89], [1.14, -4.77, 11.9], [0.0, -1.86, 12.39], [-1.14, -4.07, 13.0], [-1.14, -6.62, 13.06], [4.78, -8.83, 13.67], [1.14, -5.92, 14.17], [3.59, -11.09, 14.2], [0.0, -0.35, 14.77], [-1.2, -5.18, 15.35], [-1.25, -2.57, 15.33], [-0.01, -7.42, 15.88], [3.65, -9.62, 16.49], [1.28, -4.41, 16.54], [-2.4, -6.57, 17.17], [-1.24, -3.68, 17.61], [6.01, -8.86, 17.54], [0.03, -5.92, 18.21], [3.6, -10.71, 18.8], [3.66, -8.17, 18.83], [-2.2, -5.12, 19.36], [0.63, -7.77, 19.91], [-1.27, -2.3, 19.83], [2.4, -5.51, 6.77], [-3.52, -10.29, 7.29], [5.96, -7.74, 7.33], [-2.38, -12.57, 7.84], [1.21, -1.81, 8.42], [3.56, -7.03, 8.24], [2.4, -4.09, 8.81], [-1.13, -14.07, 9.54], [-3.53, -8.86, 9.59], [-2.38, -11.06, 10.17], [-6.04, -8.12, 10.67], [3.59, -5.51, 10.7], [-4.79, -10.33, 11.3], [5.98, -7.37, 11.89], [-1.25, -12.55, 11.9], [-2.39, -9.63, 12.39], [3.64, -4.07, 13.0], [3.64, -6.62, 13.06], [-4.78, -8.83, 13.67], [-1.25, -13.69, 14.17], [1.2, -3.31, 14.2], [-2.39, -8.13, 14.77], [3.59, -5.17, 15.36], [-3.64, -10.34, 15.36], [4.77, -7.39, 15.88], [1.25, -1.85, 16.5], [-1.13, -12.18, 16.61], [2.43, -6.61, 17.24], [-3.64, -11.47, 17.68], [-3.59, -8.87, 17.62], [4.8, -5.92, 18.34], [1.14, -2.93, 18.81], [-6.01, -8.13, 18.98], [2.35, -5.16, 19.34], [6.05, -7.6, 19.89], [-3.73, -10.08, 19.9], [0.01, -13.28, 6.77], [1.27, -10.29, 7.29], [-3.61, -7.74, 7.33], [2.4, -12.57, 7.84], [-1.18, -9.58, 8.42], [-6.01, -7.03, 8.24], [0.01, -11.86, 8.81], [-3.52, -6.3, 9.54], [1.25, -8.86, 9.59], [2.41, -11.06, 10.17], [-1.25, -8.12, 10.67], [1.2, -13.28, 10.7], [-0.0, -10.33, 11.3], [-3.59, -7.37, 11.89], [-3.64, -4.77, 11.9], [2.39, -9.63, 12.39], [1.25, -11.84, 13.0], [-5.92, -6.62, 13.06], [-0.0, -8.83, 13.67], [-3.64, -5.92, 14.17], [-1.2, -11.09, 14.2], [2.39, -8.13, 14.77], [1.19, -12.94, 15.38], [1.13, -10.34, 15.38], [-4.8, -7.4, 15.9], [-1.14, -9.63, 16.55], [-3.54, -4.4, 16.56], [0.05, -14.36, 17.29], [1.14, -11.48, 17.72], [1.22, -8.88, 17.61], [-4.74, -5.9, 18.36], [-1.16, -10.69, 18.92], [-1.43, -8.07, 18.82], [0.03, -12.96, 19.48], [-3.56, -7.63, 19.95], [1.33, -10.04, 19.95], [3.91, -9.09, 33.22], [2.12, -7.14, 33.55], [2.12, -7.15, 30.72], [3.91, -9.09, 30.66], [3.91, -9.09, 28.02], [2.12, -7.14, 28.02], [2.14, -7.12, 25.28], [3.91, -9.09, 25.3], [3.87, -9.18, 21.67], [2.23, -7.06, 22.61], [0.32, -12.97, 33.22], [-1.47, -11.03, 33.55], [-1.47, -11.03, 30.72], [0.32, -12.97, 30.66], [0.32, -12.97, 28.02], [-1.47, -11.03, 28.02], [-1.46, -11.02, 25.38], [0.31, -12.98, 25.26], [0.3, -12.98, 22.31], [-1.47, -11.04, 22.7], [3.91, -5.2, 33.22], [2.12, -3.26, 33.55], [2.12, -3.26, 30.72], [3.91, -5.2, 30.66], [3.91, -5.2, 28.02], [2.12, -3.26, 28.02], [2.11, -3.27, 25.34], [3.92, -5.19, 25.32], [3.97, -5.11, 21.57], [2.07, -3.37, 22.71], [0.32, -5.2, 33.22], [-1.47, -3.26, 33.55], [-1.47, -3.26, 30.72], [0.32, -5.2, 30.66], [0.32, -5.2, 28.02], [-1.47, -3.26, 28.02], [-1.48, -3.28, 25.32], [0.32, -5.2, 25.32], [0.3, -5.21, 21.4], [-1.49, -3.35, 22.68], [0.32, -9.09, 33.22], [-1.47, -7.14, 33.55], [-1.47, -7.15, 30.72], [0.32, -9.09, 30.66], [0.32, -9.09, 28.02], [-1.47, -7.14, 28.02], [-1.47, -7.13, 25.35], [0.34, -9.07, 25.25], [0.37, -9.04, 22.39], [-1.43, -7.05, 22.71], [-3.26, -9.09, 33.22], [-5.06, -7.14, 33.55], [-5.06, -7.15, 30.72], [-3.27, -9.09, 30.66], [-3.26, -9.09, 28.02], [-5.06, -7.14, 28.02], [-5.07, -7.15, 25.37], [-3.27, -9.09, 25.26], [-3.25, -9.07, 22.43], [-5.14, -7.16, 22.72], [0.32, -1.32, 33.22], [5.71, -7.14, 33.55], [5.71, -7.15, 30.72], [0.32, -1.31, 30.66], [0.32, -1.32, 28.02], [5.71, -7.14, 28.02], [5.7, -7.15, 25.35], [0.31, -1.33, 25.26], [0.32, -1.37, 21.92], [5.62, -7.12, 22.71], [-3.26, -5.2, 33.22], [2.12, -11.03, 33.55], [2.12, -11.03, 30.72], [-3.27, -5.2, 30.66], [-3.26, -5.2, 28.02], [2.12, -11.03, 28.02], [2.12, -11.04, 25.38], [-3.27, -5.22, 25.3], [-3.32, -5.29, 21.85], [2.18, -11.11, 22.77]], "relaxed_positions_A": [[-2.38, -5.51, 6.77], [-1.12, -2.52, 7.29], [1.18, -7.74, 7.33], [0.01, -4.8, 7.84], [3.61, -9.58, 8.42], [-1.23, -7.03, 8.24], [-2.38, -4.09, 8.81], [1.26, -6.3, 9.54], [6.04, -8.86, 9.59], [0.01, -3.29, 10.17], [3.53, -8.12, 10.67], [-1.19, -5.51, 10.7], [4.78, -10.33, 11.3], [1.19, -7.37, 11.89], [1.14, -4.77, 11.9], [0.0, -1.86, 12.39], [-1.14, -4.07, 13.0], [-1.14, -6.62, 13.06], [4.78, -8.83, 13.67], [1.14, -5.92, 14.17], [3.59, -11.09, 14.2], [0.0, -0.35, 14.78], [-1.2, -5.18, 15.37], [-1.25, -2.57, 15.36], [-0.0, -7.43, 15.88], [3.66, -9.62, 16.5], [1.26, -4.4, 16.56], [-2.39, -6.59, 17.2], [-1.23, -3.71, 17.66], [6.01, -8.86, 17.57], [0.02, -5.93, 18.24], [3.58, -10.71, 18.85], [3.64, -8.19, 18.81], [-2.25, -5.16, 19.34], [0.71, -7.75, 19.97], [-1.29, -2.32, 19.84], [2.4, -5.51, 6.77], [-3.52, -10.29, 7.29], [5.96, -7.74, 7.33], [-2.38, -12.57, 7.84], [1.21, -1.81, 8.42], [3.56, -7.03, 8.24], [2.4, -4.09, 8.81], [-1.13, -14.07, 9.54], [-3.53, -8.86, 9.59], [-2.38, -11.06, 10.17], [-6.04, -8.12, 10.67], [3.59, -5.51, 10.7], [-4.79, -10.33, 11.3], [5.98, -7.37, 11.89], [-1.25, -12.55, 11.9], [-2.39, -9.63, 12.39], [3.64, -4.07, 13.0], [3.64, -6.62, 13.06], [-4.78, -8.83, 13.67], [-1.25, -13.69, 14.17], [1.2, -3.31, 14.2], [-2.39, -8.14, 14.78], [3.6, -5.17, 15.39], [-3.64, -10.34, 15.39], [4.77, -7.4, 15.88], [1.27, -1.85, 16.51], [-1.14, -12.17, 16.61], [2.42, -6.62, 17.26], [-3.64, -11.47, 17.74], [-3.57, -8.86, 17.66], [4.79, -5.93, 18.35], [1.12, -2.93, 18.83], [-5.98, -8.17, 19.01], [2.35, -5.17, 19.37], [6.1, -7.6, 19.85], [-3.77, -10.07, 19.97], [0.01, -13.28, 6.77], [1.27, -10.29, 7.29], [-3.61, -7.74, 7.33], [2.4, -12.57, 7.84], [-1.18, -9.58, 8.42], [-6.01, -7.03, 8.24], [0.01, -11.86, 8.81], [-3.52, -6.3, 9.54], [1.25, -8.86, 9.59], [2.41, -11.06, 10.17], [-1.25, -8.12, 10.67], [1.2, -13.28, 10.7], [-0.0, -10.33, 11.3], [-3.59, -7.37, 11.89], [-3.64, -4.77, 11.9], [2.39, -9.63, 12.39], [1.25, -11.84, 13.0], [-5.92, -6.62, 13.06], [0.0, -8.83, 13.67], [-3.64, -5.92, 14.17], [-1.2, -11.09, 14.2], [2.39, -8.14, 14.77], [1.19, -12.95, 15.41], [1.13, -10.34, 15.4], [-4.79, -7.41, 15.91], [-1.13, -9.63, 16.55], [-3.54, -4.41, 16.57], [0.04, -14.37, 17.31], [1.14, -11.48, 17.78], [1.21, -8.86, 17.64], [-4.76, -5.92, 18.36], [-1.21, -10.69, 18.94], [-1.36, -8.11, 18.85], [-0.0, -12.96, 19.54], [-3.51, -7.6, 20.0], [1.29, -10.06, 20.01], [3.94, -9.09, 33.29], [2.14, -7.15, 33.62], [2.14, -7.15, 30.79], [3.94, -9.09, 30.73], [3.94, -9.09, 28.09], [2.14, -7.15, 28.09], [2.16, -7.13, 25.33], [3.94, -9.09, 25.38], [3.9, -9.18, 21.69], [2.27, -7.03, 22.68], [0.35, -12.98, 33.29], [-1.44, -11.03, 33.62], [-1.45, -11.04, 30.79], [0.35, -12.98, 30.73], [0.35, -12.98, 28.09], [-1.45, -11.04, 28.09], [-1.44, -11.01, 25.42], [0.34, -12.97, 25.33], [0.33, -12.96, 22.42], [-1.46, -11.04, 22.78], [3.94, -5.21, 33.29], [2.14, -3.26, 33.62], [2.14, -3.26, 30.79], [3.94, -5.21, 30.73], [3.94, -5.21, 28.09], [2.14, -3.26, 28.09], [2.15, -3.26, 25.37], [3.94, -5.19, 25.4], [4.0, -5.08, 21.61], [2.09, -3.35, 22.76], [0.35, -5.21, 33.29], [-1.44, -3.26, 33.62], [-1.45, -3.26, 30.79], [0.35, -5.21, 30.73], [0.35, -5.21, 28.09], [-1.45, -3.26, 28.09], [-1.45, -3.27, 25.35], [0.35, -5.2, 25.41], [0.36, -5.21, 21.49], [-1.45, -3.34, 22.73], [0.35, -9.09, 33.29], [-1.44, -7.15, 33.62], [-1.45, -7.15, 30.79], [0.35, -9.09, 30.73], [0.35, -9.09, 28.09], [-1.45, -7.15, 28.09], [-1.43, -7.16, 25.37], [0.37, -9.08, 25.32], [0.41, -9.03, 22.51], [-1.39, -7.02, 22.74], [-3.24, -9.09, 33.29], [-5.03, -7.15, 33.62], [-5.04, -7.15, 30.79], [-3.24, -9.09, 30.73], [-3.24, -9.09, 28.09], [-5.03, -7.15, 28.09], [-5.04, -7.16, 25.42], [-3.24, -9.09, 25.33], [-3.22, -9.02, 22.53], [-5.11, -7.14, 22.78], [0.35, -1.32, 33.29], [5.73, -7.15, 33.62], [5.73, -7.15, 30.79], [0.35, -1.32, 30.73], [0.35, -1.32, 28.09], [5.73, -7.15, 28.09], [5.73, -7.14, 25.39], [0.33, -1.32, 25.35], [0.36, -1.35, 21.86], [5.66, -7.13, 22.78], [-3.24, -5.21, 33.29], [2.14, -11.03, 33.62], [2.14, -11.04, 30.79], [-3.24, -5.21, 30.73], [-3.24, -5.21, 28.09], [2.14, -11.04, 28.09], [2.14, -11.03, 25.42], [-3.24, -5.22, 25.39], [-3.29, -5.29, 21.88], [2.24, -11.1, 22.82]], "largest_force_eV_per_A": 0.044}, "notes_on_the_results": {"warnings": ["The joined cell has rearranged, moving an atom of Lu in LuS by 1.2 Å, and another search could end elsewhere."]}, "run_times": ["structure search with the learned potential PET-MAD and D3 (188 atoms): 373 s on 16 vCPUs (AMD EPYC).", "r²SCAN+rVV10 relaxation of a slab in our DFT code, 5 runs (80 to 188 atoms): 535 to 3,973 s each on 16 vCPUs (AMD EPYC, Intel Xeon).", "r²SCAN+rVV10 single point of a slab in our DFT code, 3 runs (188 atoms): 366 to 906 s each on 60 vCPUs (AMD EPYC, Intel Xeon).", "r²SCAN+rVV10 relaxation of a slab in our DFT code, 3 runs (108 atoms): 96 to 283 s each on 16 vCPUs (AMD EPYC, Intel Xeon).", "r²SCAN+rVV10 single point of a slab in our DFT code, 3 runs (108 atoms): 96 to 106 s each on 16 vCPUs (AMD EPYC).", "r²SCAN+rVV10 single point of a slab in our DFT code (80 atoms): 197 s on 16 vCPUs (AMD EPYC)."]}